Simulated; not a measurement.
{"material": "amorphous SiO₂/largely crystalline HfO₂ with an oxide layer of 50% P and 50% U", "family": "dipole layers between amorphous silica and largely crystalline hafnia", "design": {"dopant": "U", "codopant": "P", "share": 50}, "added_cations_1e14_per_cm2": {"P": 3.63, "U": 3.63}, "method": "Learned potentials made this structure. NEP89 quenched the two films, and PET-MAD relaxed them, and then, with every mass set to 25 u, melted the middle of the stack at 5000 K, held it at 3200 K for 4.5 ps, cooled it to 1400 K in 9 ps and then to 100 K, and relaxed it. r²SCAN at 500 eV (PAW, Γ point, dipole correction) then relaxed it for up to 12 steps, towards 0.12 eV/Å. Atoms tagged 0 stayed where the potentials put them, and those tagged 2 moved as one body. The undoped stacks' and crystalline oxides' values were calculated beforehand in the DFT code, with the same PAW files. A threshold shift is the vacuum step of a blank, which is the same stack with a layer of HfO₂, less this stack's. In trials with P alone, no chain of bonds joined the silica to the hafnia in 3 of 16 cells. The shift of such a cell is that of two separate faces with the oxide between them, and not of a bonded gate stack.", "check_against_measurements": "This method missed its check: for six elements, differences between mean shifts were 0.32 V off, where 0.25 was allowed and predicting no change gives 0.44. That supports a large change's direction, and not its size. The other quantities are unchecked. No measured shift was compared for P. No measured shift was compared for U.", "limits": "There is no silicon channel, gate metal or fixed charge, and the layer was put at the interface by hand. The potentials have no explicit long-range electrostatics. PET-MAD's energies favour large dipoles more than r²SCAN's do, so it probably exaggerates differences between layers. The slab's free faces can set its gap. The melt's height is fixed by an assumed volume for each oxide, which the added thickness mostly repeats.", "note": "This is one small glass. Its step scatters from glass to glass by 0.6 to 1.2 V, depending on the layer, so only the mean of many is a prediction. A state's shares are as the DFT code divides it among the atoms, and another division would give other shares.", "zero_of_the_shifts": "The blank only adds HfO₂ to HfO₂, which should shift nothing, yet its vacuum step lies 0.26 ± 0.05 V from that of the stack with no layer, for an unknown cause. So the zero of these shifts is unsure by about that much, and those from the blank were mostly more negative than the measured ones.", "threshold_shift_of_all_cells_V": {"mean": -0.467, "standard_error": 0.073, "cells": 119, "mean_from_the_stack_with_no_layer": -0.19}, "r2SCAN": {"vacuum_step_hafnia_less_silica_eV": -2.344, "slab_gap_eV": 1.441, "highest_filled_state_shares": {"Si": 0.02, "O": 0.96, "Hf": 0.01, "P": 0.0, "U": 0.01}, "lowest_empty_state_shares": {"Si": 0.0, "O": 0.1, "Hf": 0.0, "P": 0.0, "U": 0.9}, "threshold_shift_V": 0.322, "largest_force_left_eV_per_angstrom": 0.085, "dopants": {"P": {"effective_coordination_number": 3.93, "oxygen_bond_angstrom": 1.541, "share_of_its_oxygens_on_Si": 0.19, "share_of_its_oxygens_on_Hf": 0.5}, "U": {"effective_coordination_number": 3.84, "oxygen_bond_angstrom": 1.976, "share_of_its_oxygens_on_Si": 0.27, "share_of_its_oxygens_on_Hf": 0.27}}, "Si_O_Si_bridges": 42, "oxygens_on_one_Si": 12, "O_O_bonds": 0}, "structure_from_the_learned_potentials": {"cell_angstrom": [10.5, 10.5, 31.0], "elements": "Si O Si O Si O Si Si O O O Si O Si O O O Si O O O O Si O Si O O O O Si O O O O O O Si Si Si Si Si O O O O O Si O O O O O O O O O Si O O O Si Si O O O Si O Si O O Si Si O O Hf Hf O O Hf O Hf O O O O Hf Hf O Hf O Hf O O Hf O O O O O Hf O Hf O O O O Hf O O O O Hf O O Hf O O Hf Hf O O Hf O Hf Hf O Hf O O O Hf O O O Hf O O O O O O Hf Hf O O O O O P O O U U O O U O O P O O O O O U P O O O O O O O P", "tags": "010100001111110111111101100110010010111010000111100000100001010011010010121221122121122112221112211121211111221211112211122212121221221222121222111111111111111111111111111111", "positions_angstrom": [[3.743, 9.258, 7.539], [5.132, 3.498, 11.384], [0.996, 9.025, 6.697], [3.642, 1.403, 10.941], [5.669, 6.847, 7.705], [3.729, 0.395, 7.752], [1.188, 6.043, 6.378], [9.689, 3.949, 6.146], [2.192, 0.215, 12.871], [1.994, 7.708, 12.774], [6.864, 4.351, 13.369], [8.723, 1.121, 9.563], [1.369, 7.48, 10.34], [1.529, 3.88, 10.903], [6.398, 7.084, 9.13], [6.06, 6.418, 14.817], [3.922, 4.042, 19.594], [5.954, 4.703, 12.058], [0.23, 4.362, 10.067], [8.872, 10.305, 10.542], [4.845, 5.788, 12.739], [1.293, 2.36, 11.494], [3.985, 4.706, 6.499], [1.091, 4.3, 18.558], [4.783, 0.935, 15.672], [5.349, 4.508, 5.573], [6.988, 3.467, 7.407], [8.636, 2.117, 10.891], [5.674, 1.07, 14.358], [10.188, 5.199, 8.812], [9.614, 4.097, 7.774], [7.338, 9.548, 14.238], [8.946, 6.193, 9.096], [3.477, 3.138, 6.738], [1.927, 5.156, 11.85], [4.702, 2.614, 8.819], [6.117, 10.303, 13.414], [9.025, 7.192, 12.484], [4.131, 2.81, 10.307], [4.295, 1.884, 7.435], [7.356, 5.448, 14.497], [2.595, 9.152, 6.389], [4.532, 5.652, 7.749], [8.241, 4.316, 5.441], [0.747, 9.041, 8.308], [2.848, 3.744, 9.981], [1.326, 6.682, 11.77], [8.023, 7.486, 11.246], [10.26, 6.315, 11.997], [8.18, 1.117, 6.403], [0.695, 7.567, 6.03], [9.844, 1.242, 8.412], [0.072, 10.287, 6.209], [0.232, 5.026, 5.56], [1.649, 10.262, 10.406], [2.716, 5.594, 5.974], [6.854, 4.629, 6.256], [5.634, 1.477, 6.622], [7.288, 1.22, 8.814], [9.274, 0.71, 13.208], [9.772, 1.103, 6.761], [8.416, 0.762, 11.83], [5.046, 8.304, 7.202], [3.22, 8.6, 8.932], [6.916, 5.246, 10.863], [7.602, 6.482, 10.04], [6.85, 6.189, 6.765], [1.736, 8.862, 9.584], [0.929, 5.877, 7.989], [10.278, 2.436, 5.962], [2.16, 0.928, 11.449], [7.044, 1.832, 7.317], [9.262, 10.329, 19.959], [3.093, 3.159, 23.546], [3.257, 10.024, 21.312], [1.844, 6.65, 25.133], [5.948, 4.905, 25.556], [1.442, 2.725, 20.881], [0.428, 4.619, 20.444], [0.698, 4.901, 25.559], [1.845, 3.153, 25.133], [1.193, 9.18, 15.159], [8.343, 3.152, 23.547], [6.929, 1.42, 21.723], [10.371, 6.524, 20.185], [9.756, 8.401, 24.028], [7.095, 3.153, 25.133], [7.791, 5.619, 19.263], [3.283, 3.275, 21.339], [0.7, 8.401, 25.553], [4.507, 8.405, 24.028], [5.622, 10.154, 23.743], [7.052, 5.091, 21.608], [5.786, 4.917, 19.949], [6.777, 8.534, 20.886], [0.7, 1.403, 25.556], [8.342, 6.656, 23.546], [9.473, 1.397, 21.938], [9.454, 3.138, 19.966], [3.33, 6.67, 21.454], [3.141, 4.906, 25.505], [8.445, 6.531, 21.091], [0.37, 6.649, 23.743], [3.947, 1.375, 21.772], [2.114, 8.0, 20.619], [8.728, 7.967, 19.21], [7.914, 10.309, 21.493], [9.435, 8.413, 21.798], [0.372, 3.153, 23.742], [3.091, 10.152, 23.545], [8.462, 0.122, 16.644], [9.757, 4.901, 24.03], [6.822, 3.269, 19.798], [4.506, 4.914, 21.877], [0.079, 1.395, 20.232], [4.353, 2.462, 16.149], [8.392, 1.406, 25.504], [1.843, 10.151, 25.13], [2.906, 9.108, 13.825], [1.344, 10.374, 20.752], [4.647, 9.52, 19.88], [9.757, 1.404, 24.029], [5.949, 1.403, 25.558], [7.093, 6.654, 25.132], [7.967, 3.158, 21.43], [3.142, 8.403, 25.503], [0.233, 8.59, 20.106], [3.141, 1.405, 25.498], [6.292, 8.329, 18.387], [8.389, 4.904, 25.501], [4.507, 4.904, 24.029], [9.506, 4.862, 21.902], [8.392, 8.404, 25.505], [8.341, 10.155, 23.547], [7.785, 4.131, 17.751], [5.621, 3.154, 23.744], [3.092, 6.654, 23.546], [5.95, 8.406, 25.556], [2.022, 5.112, 21.489], [0.368, 10.152, 23.743], [5.766, 4.75, 17.811], [4.509, 1.403, 24.027], [7.095, 10.154, 25.134], [5.621, 6.655, 23.742], [2.741, 10.135, 18.002], [8.386, 6.438, 13.755], [9.115, 8.316, 16.036], [4.11, 4.873, 15.002], [5.665, 8.387, 19.756], [5.68, 0.319, 16.901], [4.205, 8.41, 22.061], [8.394, 9.28, 17.913], [3.839, 4.115, 17.118], [3.457, 0.052, 15.422], [4.854, 1.832, 18.697], [9.378, 9.704, 14.655], [7.037, 2.305, 17.413], [0.191, 9.315, 18.16], [0.626, 3.232, 17.555], [7.814, 4.862, 15.901], [9.651, 8.591, 12.987], [3.8, 7.33, 14.579], [4.816, 9.424, 13.144], [6.996, 0.368, 19.003], [1.545, 0.077, 16.758], [4.626, 6.123, 14.289], [3.2, 5.72, 17.545], [9.723, 3.552, 17.112], [0.642, 1.809, 18.261], [0.228, 0.87, 15.727], [6.855, 0.464, 12.127], [4.977, 6.979, 20.044], [1.753, 3.127, 16.527], [6.106, 1.272, 18.118]]}, "structure_after_r2SCAN": {"cell_angstrom": [10.5, 10.5, 31.0], "elements": "Si O Si O Si O Si Si O O O Si O Si O O O Si O O O O Si O Si O O O O Si O O O O O O Si Si Si Si Si O O O O O Si O O O O O O O O O Si O O O Si Si O O O Si O Si O O Si Si O O Hf Hf O O Hf O Hf O O O O Hf Hf O Hf O Hf O O Hf O O O O O Hf O Hf O O O O Hf O O O O Hf O O Hf O O Hf Hf O O Hf O Hf Hf O Hf O O O Hf O O O Hf O O O O O O Hf Hf O O O O O P O O U U O O U O O P O O O O O U P O O O O O O O P", "tags": "010100001111110111111101100110010010111010000111100000100001010011010010121221122121122112221112211121211111221211112211122212121221221222121222111111111111111111111111111111", "positions_angstrom": [[3.743, 9.258, 7.539], [5.115, 3.523, 11.385], [0.996, 9.025, 6.697], [3.637, 1.427, 10.945], [5.669, 6.847, 7.705], [3.729, 0.395, 7.752], [1.188, 6.043, 6.378], [9.689, 3.949, 6.146], [2.18, 0.258, 12.872], [2.016, 7.777, 12.783], [6.833, 4.375, 13.372], [8.72, 1.145, 9.552], [1.385, 7.508, 10.352], [1.538, 3.918, 10.912], [6.398, 7.084, 9.13], [6.09, 6.5, 14.77], [3.911, 4.335, 19.555], [5.936, 4.731, 12.048], [0.234, 4.397, 10.088], [8.832, 10.351, 10.573], [4.832, 5.828, 12.736], [1.292, 2.389, 11.49], [3.985, 4.706, 6.499], [1.148, 4.517, 18.508], [4.762, 1.069, 15.718], [5.349, 4.508, 5.573], [6.988, 3.467, 7.407], [8.652, 2.184, 10.854], [5.666, 1.203, 14.413], [10.188, 5.199, 8.812], [9.614, 4.097, 7.774], [7.344, 9.715, 14.258], [8.946, 6.193, 9.096], [3.477, 3.138, 6.738], [1.945, 5.195, 11.86], [4.702, 2.614, 8.819], [6.106, 10.461, 13.44], [9.029, 7.22, 12.489], [4.126, 2.829, 10.298], [4.295, 1.884, 7.435], [7.354, 5.476, 14.474], [2.595, 9.152, 6.389], [4.532, 5.652, 7.749], [8.241, 4.316, 5.441], [0.747, 9.041, 8.308], [2.846, 3.769, 9.98], [1.359, 6.728, 11.782], [8.036, 7.496, 11.244], [10.299, 6.387, 12.041], [8.18, 1.117, 6.403], [0.695, 7.567, 6.03], [9.844, 1.242, 8.412], [0.072, 10.287, 6.209], [0.232, 5.026, 5.56], [1.646, 10.283, 10.404], [2.716, 5.594, 5.974], [6.854, 4.629, 6.256], [5.634, 1.477, 6.622], [7.288, 1.22, 8.814], [9.294, 0.802, 13.179], [9.772, 1.103, 6.761], [8.398, 0.864, 11.812], [5.046, 8.304, 7.202], [3.22, 8.6, 8.932], [6.913, 5.268, 10.874], [7.608, 6.491, 10.034], [6.85, 6.189, 6.765], [1.742, 8.88, 9.578], [0.929, 5.877, 7.989], [10.278, 2.436, 5.962], [2.152, 0.96, 11.434], [7.044, 1.832, 7.317], [9.279, 10.608, 19.883], [3.108, 3.459, 23.505], [3.274, 10.313, 21.257], [1.859, 6.951, 25.091], [5.963, 5.205, 25.515], [1.44, 3.012, 20.848], [0.443, 4.906, 20.382], [0.713, 5.202, 25.518], [1.86, 3.453, 25.091], [1.19, 9.306, 15.204], [8.358, 3.452, 23.506], [6.955, 1.713, 21.718], [10.406, 6.807, 20.141], [9.771, 8.701, 23.987], [7.11, 3.453, 25.092], [7.8, 5.876, 19.229], [3.281, 3.56, 21.305], [0.715, 8.702, 25.512], [4.522, 8.705, 23.987], [5.637, 10.455, 23.702], [7.064, 5.396, 21.58], [5.792, 5.195, 19.924], [6.791, 8.788, 20.85], [0.715, 1.704, 25.514], [8.357, 6.956, 23.505], [9.482, 1.683, 21.886], [9.447, 3.423, 19.902], [3.338, 6.962, 21.422], [3.156, 5.207, 25.463], [8.458, 6.817, 21.044], [0.385, 6.95, 23.702], [3.946, 1.662, 21.731], [2.144, 8.292, 20.571], [8.748, 8.229, 19.212], [7.929, 10.609, 21.448], [9.455, 8.712, 21.749], [0.388, 3.454, 23.701], [3.106, 10.452, 23.504], [8.421, 0.348, 16.655], [9.772, 5.201, 23.988], [6.804, 3.534, 19.802], [4.518, 5.201, 21.828], [0.096, 1.676, 20.191], [4.27, 2.559, 16.18], [8.407, 1.707, 25.463], [1.858, 10.452, 25.088], [2.927, 9.182, 13.826], [1.348, 10.653, 20.723], [4.662, 9.78, 19.827], [9.772, 1.704, 23.988], [5.964, 1.703, 25.517], [7.108, 6.954, 25.09], [7.991, 3.455, 21.404], [3.157, 8.703, 25.462], [0.263, 8.871, 20.067], [3.156, 1.705, 25.456], [6.312, 8.552, 18.36], [8.404, 5.204, 25.46], [4.522, 5.205, 23.988], [9.529, 5.139, 21.851], [8.407, 8.704, 25.463], [8.356, 10.455, 23.506], [7.796, 4.309, 17.775], [5.636, 3.454, 23.703], [3.107, 6.954, 23.505], [5.965, 8.706, 25.514], [2.034, 5.398, 21.433], [0.383, 10.452, 23.702], [5.753, 4.95, 17.793], [4.524, 1.703, 23.986], [7.11, 10.454, 25.092], [5.636, 6.956, 23.7], [2.715, 10.463, 18.043], [8.413, 6.437, 13.751], [9.074, 8.539, 16.055], [4.157, 4.954, 15.031], [5.675, 8.646, 19.731], [5.652, 0.498, 16.975], [4.218, 8.705, 22.018], [8.361, 9.531, 17.923], [3.841, 4.275, 17.142], [3.474, 0.122, 15.453], [4.836, 2.066, 18.742], [9.387, 9.861, 14.636], [7.019, 2.492, 17.454], [0.191, 9.557, 18.1], [0.646, 3.46, 17.505], [7.777, 4.91, 15.89], [9.588, 8.645, 13.037], [3.824, 7.399, 14.563], [4.825, 9.554, 13.167], [6.971, 0.579, 19.059], [1.553, 0.26, 16.724], [4.65, 6.192, 14.276], [3.226, 5.922, 17.412], [9.734, 3.788, 17.11], [0.658, 2.041, 18.219], [0.17, 0.994, 15.681], [6.838, 0.636, 12.164], [4.971, 7.251, 20.003], [1.734, 3.335, 16.447], [6.076, 1.482, 18.164]]}, "run_times": ["melt and quench of 2 cells with the learned potential PET-MAD, 64 runs (174 atoms): 2,369 to 5,615 s each on 4 vCPUs (AMD EPYC, Intel Xeon).", "r²SCAN relaxation, 128 runs (174 atoms): 483 to 8,116 s each on 16 vCPUs (AMD EPYC, Intel Xeon).", "HSE06 single point, 4 runs (174 atoms): 619 to 844 s each on 16 vCPUs (AMD EPYC)."]}